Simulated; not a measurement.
{"material": "amorphous Sc₀.₇B₀.₃O₀.₉₁N₀.₃₉ on GaN", "family": "amorphous insulators on GaN and silicon carbide", "design": {"channel": "GaN", "host": "Sc", "guest": "B", "share": 0.3, "nitrogen": 0.3}, "what": "one periodic stack of amorphous Sc₀.₇B₀.₃O₀.₉₁N₀.₃₉ and GaN(0001), with two interfaces", "formula": "Ga120Sc37B16H18N143O54", "method": "Quenched from the melt with the learned potential PET-MAD, and partly relaxed in r²SCAN with the channel's inner planes held. The barriers use this stack's line-up, HSE06 edges for the channel, and dielectric-dependent PBE0 edges for the vibrating glass. The channel is two mirrored halves, whose backs are capped with hydrogen and face each other across a gap.", "check_against_measurements": {"summary": "Barriers for holes were compared with 18 photoemission values from three groups, mostly of simple oxides on GaN. A change of insulator within one group's values was 0.63 eV off, against 1.03 eV for predicting no change, but among the metal oxides alone it was hardly better than predicting no change. Barriers for electrons failed the same check (1.6 eV off, no better than no change), and oxynitrides, the interface's own dipole and the other properties are unchecked.", "properties": {"barrier for holes": {"bar": "missed, with an error in a change of 0.63 eV, where 0.5 was allowed and predicting no change gives 1.03", "least_change_taken_as_resolved": "0.65 eV"}}, "failed": {"barrier for electrons": "an error in a change of 1.63 eV, against a bar of 0.50 and 1.60 for predicting no change"}}, "known_limit": "Against 12 measured cases on GaN and SiC, ten of this method's conduction edges were within about 0.8 eV, as often high as low. MgO's was about 3 eV too low, and that of an oxide of Al and Ti 1.5 eV too high. So a change in the barrier for electrons between insulators was no better than predicting none.", "caveats": ["By our own rule, a cell is partly crystallised if its cations' strongest Bragg peak is over half a perfect crystal's. Glassy ones have 0.15 to 0.4 of it, and some lie between.", "The hybrid's gaps of these glasses can miss those of real films by about 2 eV either way. Silica's is 9.9 eV against a measured 8.9 (Afanas'ev and Stesmans, 2000), and MgO's barriers on GaN are 2.3 eV for holes and 0.1 for electrons, against a measured 1.2 and 2.8 (Supardan and colleagues, 2019)."], "quench_ps": 13.8, "partly_crystallised": false, "strongest_bragg_peak_of_the_cations": 0.234, "barriers_ev": {"electrons": 1.748, "holes": 0.014}, "r2scan_gap_at_one_k_point_ev": 1.312, "largest_force_left_ev_angstrom": 0.132, "structure_from_learned_potential": {"lattice_angstrom": [[9.567, 5.524, 0.0], [-9.567, 5.524, 0.0], [0.0, 0.0, 46.396]], "sites_fractional": [["Ga", 0.9971, 0.5093, 0.6043], ["Ga", 0.169, 0.8327, 0.6044], ["Ga", 0.0001, 0.9963, 0.6075], ["Ga", 0.1641, 0.3175, 0.6041], ["Ga", 0.3162, 0.6534, 0.6073], ["Ga", 0.3371, 0.1625, 0.6047], ["Ga", 0.4939, 0.4994, 0.6023], ["Ga", 0.6635, 0.8339, 0.6053], ["Ga", 0.4967, 0.9871, 0.607], ["Ga", 0.6644, 0.3362, 0.6025], ["Ga", 0.822, 0.6618, 0.6022], ["Ga", 0.8362, 0.1727, 0.606], ["N", 0.1644, 0.6668, 0.5895], ["N", 0.3372, 0.995, 0.5903], ["N", 0.1645, 0.152, 0.5898], ["N", 0.3251, 0.4941, 0.5911], ["N", 0.491, 0.8201, 0.5922], ["N", 0.4967, 0.3338, 0.5902], ["N", 0.6605, 0.6685, 0.5897], ["N", 0.8346, 0.0026, 0.593], ["N", 0.6627, 0.1627, 0.5925], ["N", 0.8297, 0.5005, 0.5894], ["N", 0.9946, 0.8279, 0.592], ["N", 0.0024, 0.3379, 0.5924], ["Ga", 0.1672, 0.6671, 0.5483], ["Ga", 0.3342, 0.9992, 0.5489], ["Ga", 0.1663, 0.1641, 0.5485], ["Ga", 0.3318, 0.5, 0.5489], ["Ga", 0.498, 0.8312, 0.5496], ["Ga", 0.4989, 0.3328, 0.5482], ["Ga", 0.6657, 0.6675, 0.5479], ["Ga", 0.8344, 0.0007, 0.5497], ["Ga", 0.6655, 0.165, 0.5495], ["Ga", 0.8336, 0.5002, 0.5477], ["Ga", 0.0002, 0.8337, 0.5493], ["Ga", 0.0006, 0.3342, 0.5495], ["N", 0.0, 0.5, 0.535], ["N", 0.1667, 0.8333, 0.535], ["N", 0.0, 0.0, 0.535], ["N", 0.1667, 0.3333, 0.535], ["N", 0.3333, 0.6667, 0.535], ["N", 0.3333, 0.1667, 0.535], ["N", 0.5, 0.5, 0.535], ["N", 0.6667, 0.8333, 0.535], ["N", 0.5, 0.0, 0.535], ["N", 0.6667, 0.3333, 0.535], ["N", 0.8333, 0.6667, 0.535], ["N", 0.8333, 0.1667, 0.535], ["Ga", 0.0, 0.5, 0.4928], ["Ga", 0.1667, 0.8333, 0.4928], ["Ga", 0.0, 0.0, 0.4928], ["Ga", 0.1667, 0.3333, 0.4928], ["Ga", 0.3333, 0.6667, 0.4928], ["Ga", 0.3333, 0.1667, 0.4928], ["Ga", 0.5, 0.5, 0.4928], ["Ga", 0.6667, 0.8333, 0.4928], ["Ga", 0.5, 0.0, 0.4928], ["Ga", 0.6667, 0.3333, 0.4928], ["Ga", 0.8333, 0.6667, 0.4928], ["Ga", 0.8333, 0.1667, 0.4928], ["N", 0.1667, 0.6667, 0.479], ["N", 0.3333, 1.0, 0.479], ["N", 0.1667, 0.1667, 0.479], ["N", 0.3333, 0.5, 0.479], ["N", 0.5, 0.8333, 0.479], ["N", 0.5, 0.3333, 0.479], ["N", 0.6667, 0.6667, 0.479], ["N", 0.8333, 1.0, 0.479], ["N", 0.6667, 0.1667, 0.479], ["N", 0.8333, 0.5, 0.479], ["N", 0.0, 0.8333, 0.479], ["N", 1.0, 0.3333, 0.479], ["Ga", 0.1667, 0.6667, 0.4368], ["Ga", 0.3333, 1.0, 0.4368], ["Ga", 0.1667, 0.1667, 0.4368], ["Ga", 0.3333, 0.5, 0.4368], ["Ga", 0.5, 0.8333, 0.4368], ["Ga", 0.5, 0.3333, 0.4368], ["Ga", 0.6667, 0.6667, 0.4368], ["Ga", 0.8333, 1.0, 0.4368], ["Ga", 0.6667, 0.1667, 0.4368], ["Ga", 0.8333, 0.5, 0.4368], ["Ga", 0.0, 0.8333, 0.4368], ["Ga", 1.0, 0.3333, 0.4368], ["N", 0.0, 0.5, 0.423], ["N", 0.1667, 0.8333, 0.423], ["N", 0.0, 0.0, 0.423], ["N", 0.1667, 0.3333, 0.423], ["N", 0.3333, 0.6667, 0.423], ["N", 0.3333, 0.1667, 0.423], ["N", 0.5, 0.5, 0.423], ["N", 0.6667, 0.8333, 0.423], ["N", 0.5, 0.0, 0.423], ["N", 0.6667, 0.3333, 0.423], ["N", 0.8333, 0.6667, 0.423], ["N", 0.8333, 0.1667, 0.423], ["Ga", 0.0, 0.5, 0.3808], ["Ga", 0.1667, 0.8333, 0.3808], ["Ga", 0.0, 0.0, 0.3808], ["Ga", 0.1667, 0.3333, 0.3808], ["Ga", 0.3333, 0.6667, 0.3808], ["Ga", 0.3333, 0.1667, 0.3808], ["Ga", 0.5, 0.5, 0.3808], ["Ga", 0.6667, 0.8333, 0.3808], ["Ga", 0.5, 0.0, 0.3808], ["Ga", 0.6667, 0.3333, 0.3808], ["Ga", 0.8333, 0.6667, 0.3808], ["Ga", 0.8333, 0.1667, 0.3808], ["N", 0.1667, 0.6667, 0.367], ["N", 0.3333, 1.0, 0.367], ["N", 0.1667, 0.1667, 0.367], ["N", 0.3333, 0.5, 0.367], ["N", 0.5, 0.8333, 0.367], ["N", 0.5, 0.3333, 0.367], ["N", 0.6667, 0.6667, 0.367], ["N", 0.8333, 1.0, 0.367], ["N", 0.6667, 0.1667, 0.367], ["N", 0.8333, 0.5, 0.367], ["N", 0.0, 0.8333, 0.367], ["N", 1.0, 0.3333, 0.367], ["H", 0.3333, 1.0, 0.345], ["H", 0.1667, 0.1667, 0.345], ["H", 0.3333, 0.5, 0.345], ["H", 0.5, 0.8333, 0.345], ["H", 0.6667, 0.6667, 0.345], ["H", 0.6667, 0.1667, 0.345], ["H", 0.8333, 0.5, 0.345], ["H", 0.0, 0.8333, 0.345], ["H", 1.0, 0.3333, 0.345], ["Ga", 0.0016, 0.5066, 0.9989], ["Ga", 0.1639, 0.8347, 0.0024], ["Ga", 0.0036, 0.0035, 0.0006], ["Ga", 0.1698, 0.336, 0.0004], ["Ga", 0.3346, 0.6648, 0.0026], ["Ga", 0.3309, 0.1685, 0.9979], ["Ga", 0.5029, 0.5004, 0.9978], ["Ga", 0.6632, 0.833, 0.9994], ["Ga", 0.4976, 0.0017, 0.9994], ["Ga", 0.6681, 0.339, 0.0002], ["Ga", 0.8363, 0.671, 0.9998], ["Ga", 0.8334, 0.17, 0.0073], ["N", 0.1698, 0.669, 0.0146], ["N", 0.3333, 0.0035, 0.0131], ["N", 0.1681, 0.1697, 0.0143], ["N", 0.337, 0.4989, 0.0147], ["N", 0.4992, 0.8361, 0.0146], ["N", 0.4974, 0.3337, 0.0129], ["N", 0.6672, 0.6693, 0.0132], ["N", 0.8313, 0.0, 0.0129], ["N", 0.6648, 0.1683, 0.0139], ["N", 0.8364, 0.5043, 0.0144], ["N", 0.9992, 0.8368, 0.0152], ["N", 0.0008, 0.338, 0.0136], ["Ga", 0.1671, 0.6668, 0.0564], ["Ga", 0.3335, 0.0011, 0.0557], ["Ga", 0.1677, 0.1672, 0.0559], ["Ga", 0.3347, 0.4995, 0.0562], ["Ga", 0.5, 0.8339, 0.0563], ["Ga", 0.4989, 0.3337, 0.0552], ["Ga", 0.6664, 0.6663, 0.0554], ["Ga", 0.833, 0.9979, 0.0565], ["Ga", 0.6646, 0.167, 0.0567], ["Ga", 0.8341, 0.5009, 0.0559], ["Ga", 0.9994, 0.8331, 0.0566], ["Ga", 0.0023, 0.3362, 0.0566], ["N", 0.0, 0.5, 0.0698], ["N", 0.1667, 0.8333, 0.0698], ["N", 0.0, 0.0, 0.0698], ["N", 0.1667, 0.3333, 0.0698], ["N", 0.3333, 0.6667, 0.0698], ["N", 0.3333, 0.1667, 0.0698], ["N", 0.5, 0.5, 0.0698], ["N", 0.6667, 0.8333, 0.0698], ["N", 0.5, 0.0, 0.0698], ["N", 0.6667, 0.3333, 0.0698], ["N", 0.8333, 0.6667, 0.0698], ["N", 0.8333, 0.1667, 0.0698], ["Ga", 0.0, 0.5, 0.112], ["Ga", 0.1667, 0.8333, 0.112], ["Ga", 0.0, 0.0, 0.112], ["Ga", 0.1667, 0.3333, 0.112], ["Ga", 0.3333, 0.6667, 0.112], ["Ga", 0.3333, 0.1667, 0.112], ["Ga", 0.5, 0.5, 0.112], ["Ga", 0.6667, 0.8333, 0.112], ["Ga", 0.5, 0.0, 0.112], ["Ga", 0.6667, 0.3333, 0.112], ["Ga", 0.8333, 0.6667, 0.112], ["Ga", 0.8333, 0.1667, 0.112], ["N", 0.1667, 0.6667, 0.1258], ["N", 0.3333, 1.0, 0.1258], ["N", 0.1667, 0.1667, 0.1258], ["N", 0.3333, 0.5, 0.1258], ["N", 0.5, 0.8333, 0.1258], ["N", 0.5, 0.3333, 0.1258], ["N", 0.6667, 0.6667, 0.1258], ["N", 0.8333, 1.0, 0.1258], ["N", 0.6667, 0.1667, 0.1258], ["N", 0.8333, 0.5, 0.1258], ["N", 0.0, 0.8333, 0.1258], ["N", 1.0, 0.3333, 0.1258], ["Ga", 0.1667, 0.6667, 0.1679], ["Ga", 0.3333, 1.0, 0.1679], ["Ga", 0.1667, 0.1667, 0.1679], ["Ga", 0.3333, 0.5, 0.1679], ["Ga", 0.5, 0.8333, 0.1679], ["Ga", 0.5, 0.3333, 0.1679], ["Ga", 0.6667, 0.6667, 0.1679], ["Ga", 0.8333, 1.0, 0.1679], ["Ga", 0.6667, 0.1667, 0.1679], ["Ga", 0.8333, 0.5, 0.1679], ["Ga", 0.0, 0.8333, 0.1679], ["Ga", 1.0, 0.3333, 0.1679], ["N", 0.0, 0.5, 0.1817], ["N", 0.1667, 0.8333, 0.1817], ["N", 0.0, 0.0, 0.1817], ["N", 0.1667, 0.3333, 0.1817], ["N", 0.3333, 0.6667, 0.1817], ["N", 0.3333, 0.1667, 0.1817], ["N", 0.5, 0.5, 0.1817], ["N", 0.6667, 0.8333, 0.1817], ["N", 0.5, 0.0, 0.1817], ["N", 0.6667, 0.3333, 0.1817], ["N", 0.8333, 0.6667, 0.1817], ["N", 0.8333, 0.1667, 0.1817], ["Ga", 0.0, 0.5, 0.2239], ["Ga", 0.1667, 0.8333, 0.2239], ["Ga", 0.0, 0.0, 0.2239], ["Ga", 0.1667, 0.3333, 0.2239], ["Ga", 0.3333, 0.6667, 0.2239], ["Ga", 0.3333, 0.1667, 0.2239], ["Ga", 0.5, 0.5, 0.2239], ["Ga", 0.6667, 0.8333, 0.2239], ["Ga", 0.5, 0.0, 0.2239], ["Ga", 0.6667, 0.3333, 0.2239], ["Ga", 0.8333, 0.6667, 0.2239], ["Ga", 0.8333, 0.1667, 0.2239], ["N", 0.1667, 0.6667, 0.2377], ["N", 0.3333, 1.0, 0.2377], ["N", 0.1667, 0.1667, 0.2377], ["N", 0.3333, 0.5, 0.2377], ["N", 0.5, 0.8333, 0.2377], ["N", 0.5, 0.3333, 0.2377], ["N", 0.6667, 0.6667, 0.2377], ["N", 0.8333, 1.0, 0.2377], ["N", 0.6667, 0.1667, 0.2377], ["N", 0.8333, 0.5, 0.2377], ["N", 0.0, 0.8333, 0.2377], ["N", 1.0, 0.3333, 0.2377], ["H", 0.3333, 1.0, 0.2597], ["H", 0.1667, 0.1667, 0.2597], ["H", 0.3333, 0.5, 0.2597], ["H", 0.5, 0.8333, 0.2597], ["H", 0.6667, 0.6667, 0.2597], ["H", 0.6667, 0.1667, 0.2597], ["H", 0.8333, 0.5, 0.2597], ["H", 0.0, 0.8333, 0.2597], ["H", 1.0, 0.3333, 0.2597], ["N", 0.6764, 0.5348, 0.9131], ["N", 0.5218, 0.9608, 0.649], ["B", 0.6204, 0.5536, 0.6557], ["O", 0.8115, 0.7981, 0.8645], ["B", 0.4918, 0.6638, 0.9567], ["B", 0.8284, 0.2937, 0.7747], ["Sc", 0.4163, 0.0951, 0.9305], ["N", 0.8499, 0.2489, 0.7468], ["N", 0.8022, 0.3066, 0.688], ["N", 0.0504, 0.399, 0.6723], ["Sc", 0.5433, 0.2743, 0.7879], ["Sc", 0.1897, 0.0467, 0.8778], ["N", 0.2842, 0.9699, 0.7028], ["Sc", 0.1496, 0.1761, 0.9349], ["Sc", 0.6707, 0.261, 0.7266], ["O", 0.094, 0.3089, 0.9085], ["Sc", 0.3007, 0.9491, 0.7522], ["Sc", 0.5227, 0.2783, 0.8612], ["N", 0.5033, 0.0537, 0.7332], ["Sc", 0.1944, 0.6296, 0.7757], ["O", 0.0627, 0.3641, 0.8477], ["Sc", 0.3408, 0.5695, 0.7253], ["Sc", 0.2073, 0.0241, 0.665], ["N", 0.5993, 0.8135, 0.958], ["Sc", 0.5117, 0.7886, 0.7903], ["Sc", 0.9768, 0.4056, 0.718], ["O", 0.3679, 0.743, 0.7061], ["N", 0.9748, 0.7201, 0.6806], ["O", 0.8102, 0.3264, 0.9154], ["B", 0.7473, 0.6347, 0.7971], ["B", 0.897, 0.2987, 0.6675], ["O", 0.0159, 0.0101, 0.9617], ["Sc", 0.4722, 0.5129, 0.8264], ["O", 0.823, 0.7939, 0.7129], ["O", 0.1635, 0.3351, 0.9613], ["Sc", 0.1728, 0.4928, 0.9352], ["O", 0.0629, 0.5906, 0.81], ["Sc", 0.9585, 0.3717, 0.8837], ["B", 0.6012, 0.5397, 0.9343], ["O", 0.3027, 0.2329, 0.8976], ["Sc", 0.2171, 0.5794, 0.8433], ["N", 0.0001, 0.5658, 0.6452], ["B", 0.7067, 0.2321, 0.8975], ["O", 0.4952, 0.5136, 0.6433], ["Sc", 0.8442, 0.8179, 0.6699], ["O", 0.268, 0.9546, 0.9055], ["O", 0.9266, 0.9386, 0.7603], ["O", 0.5235, 0.9258, 0.8216], ["N", 0.5089, 0.2114, 0.695], ["O", 0.1918, 0.2696, 0.6404], ["O", 0.5696, 0.2031, 0.8991], ["O", 0.5879, 0.4791, 0.855], ["O", 0.3499, 0.5135, 0.8578], ["O", 0.6793, 0.3666, 0.6418], ["O", 0.1513, 0.5023, 0.7437], ["Sc", 0.2372, 0.1236, 0.8076], ["Sc", 0.729, 0.77, 0.75], ["B", 0.5525, 0.9063, 0.9546], ["O", 0.8189, 0.6163, 0.8197], ["Sc", 0.6036, 0.1826, 0.6603], ["O", 0.3752, 0.137, 0.6423], ["Sc", 0.852, 0.4267, 0.8217], ["O", 0.6742, 0.358, 0.962], ["B", 0.059, 0.0402, 0.7688], ["O", 0.045, 0.0066, 0.9074], ["O", 0.3187, 0.1591, 0.9577], ["O", 0.4156, 0.3261, 0.8094], ["N", 0.8217, 0.0094, 0.8386], ["O", 0.6816, 0.8539, 0.6465], ["B", 0.1054, 0.5265, 0.6551], ["N", 0.0346, 0.5431, 0.9587], ["O", 0.5188, 0.6851, 0.747], ["Sc", 0.0123, 0.7403, 0.7979], ["O", 0.5479, 0.3407, 0.7477], ["N", 0.1739, 0.8337, 0.6456], ["O", 0.0026, 0.9696, 0.6483], ["O", 0.6786, 0.9268, 0.764], ["B", 0.6206, 0.921, 0.6615], ["Sc", 0.1698, 0.7443, 0.8936], ["Sc", 0.2172, 0.3313, 0.8747], ["N", 0.0683, 0.1479, 0.7876], ["Sc", 0.5391, 0.89, 0.7274], ["O", 0.1414, 0.5472, 0.8898], ["N", 0.5092, 0.9972, 0.9573], ["O", 0.8674, 0.4757, 0.8635], ["Sc", 0.8671, 0.0966, 0.7684], ["N", 0.8573, 0.5116, 0.728], ["O", 0.1357, 0.8093, 0.9625], ["B", 0.8092, 0.5105, 0.757], ["O", 0.6425, 0.6676, 0.801], ["N", 0.7795, 0.3959, 0.7775], ["O", 0.1081, 0.7528, 0.7598], ["Sc", 0.8145, 0.5008, 0.6734], ["O", 0.1527, 0.1674, 0.8467], ["N", 0.5226, 0.5506, 0.956], ["Sc", 0.8201, 0.4992, 0.9386], ["N", 0.2554, 0.6101, 0.6483], ["Sc", 0.331, 0.8177, 0.6699], ["Sc", 0.2723, 0.4307, 0.6637], ["Sc", 0.0017, 0.1875, 0.8248], ["O", 0.1383, 0.9078, 0.8193], ["O", 0.7508, 0.1796, 0.8755], ["O", 0.7535, 0.639, 0.6425], ["Sc", 0.9647, 0.7303, 0.7244], ["O", 0.3703, 0.8136, 0.7688], ["O", 0.3922, 0.0742, 0.7911], ["O", 0.1761, 0.0338, 0.7633], ["O", 0.8318, 0.2029, 0.6457], ["Sc", 0.9925, 0.8468, 0.9358], ["N", 0.8027, 0.6351, 0.7682], ["O", 0.3382, 0.6084, 0.8055], ["Sc", 0.786, 0.6038, 0.8738], ["O", 0.6382, 0.2617, 0.8291], ["N", 0.8466, 0.2319, 0.8015], ["O", 0.3559, 0.6276, 0.963], ["Sc", 0.3437, 0.937, 0.8269], ["O", 0.2578, 0.7717, 0.854], ["O", 0.6485, 0.9393, 0.6906], ["N", 0.3298, 0.4125, 0.7037], ["O", 0.3593, 0.0958, 0.8495], ["O", 0.9735, 0.7017, 0.9042], ["O", 0.8511, 0.6823, 0.9606], ["B", 0.1325, 0.6891, 0.9517], ["Sc", 0.6926, 0.0991, 0.8336], ["B", 0.4279, 0.0758, 0.7088], ["O", 0.2326, 0.7114, 0.932], ["B", 0.0512, 0.7126, 0.6563], ["O", 0.6381, 0.5288, 0.6839], ["Sc", 0.4842, 0.3746, 0.7095], ["B", 0.8172, 0.9017, 0.8517]]}, "structure_after_r2scan": {"lattice_angstrom": [[9.567, 5.524, 0.0], [-9.567, 5.524, 0.0], [0.0, 0.0, 46.396]], "sites_fractional": [["Ga", 0.9999, 0.5101, 0.6044], ["Ga", 0.173, 0.8338, 0.6043], ["Ga", 0.0026, 0.9968, 0.6075], ["Ga", 0.167, 0.3195, 0.6042], ["Ga", 0.3196, 0.6552, 0.6073], ["Ga", 0.3384, 0.1634, 0.605], ["Ga", 0.4964, 0.4997, 0.6025], ["Ga", 0.666, 0.8338, 0.6049], ["Ga", 0.4991, 0.988, 0.6072], ["Ga", 0.6665, 0.3363, 0.6031], ["Ga", 0.825, 0.6623, 0.6023], ["Ga", 0.8394, 0.1736, 0.6062], ["N", 0.167, 0.6672, 0.5894], ["N", 0.34, 0.9967, 0.5903], ["N", 0.1663, 0.1532, 0.5898], ["N", 0.3284, 0.4954, 0.591], ["N", 0.4939, 0.8213, 0.592], ["N", 0.4993, 0.3344, 0.5903], ["N", 0.6631, 0.6685, 0.5897], ["N", 0.8369, 0.0034, 0.5929], ["N", 0.6658, 0.1636, 0.5927], ["N", 0.8318, 0.5007, 0.5895], ["N", 0.9973, 0.8284, 0.592], ["N", 0.0047, 0.3391, 0.5924], ["Ga", 0.1675, 0.6672, 0.5484], ["Ga", 0.3347, 0.9995, 0.549], ["Ga", 0.1665, 0.1641, 0.5487], ["Ga", 0.3322, 0.5002, 0.549], ["Ga", 0.4982, 0.8313, 0.5497], ["Ga", 0.4992, 0.3328, 0.5485], ["Ga", 0.666, 0.6674, 0.5481], ["Ga", 0.8348, 0.001, 0.5499], ["Ga", 0.6658, 0.165, 0.5498], ["Ga", 0.8337, 0.5003, 0.548], ["Ga", 0.0004, 0.8337, 0.5494], ["Ga", 0.0009, 0.3345, 0.5496], ["N", 0.0, 0.5, 0.535], ["N", 0.1667, 0.8333, 0.535], ["N", 0.0, 0.0, 0.535], ["N", 0.1667, 0.3333, 0.535], ["N", 0.3333, 0.6667, 0.535], ["N", 0.3333, 0.1667, 0.535], ["N", 0.5, 0.5, 0.535], ["N", 0.6667, 0.8333, 0.535], ["N", 0.5, 0.0, 0.535], ["N", 0.6667, 0.3333, 0.535], ["N", 0.8333, 0.6667, 0.535], ["N", 0.8333, 0.1667, 0.535], ["Ga", 0.0, 0.5, 0.4928], ["Ga", 0.1667, 0.8333, 0.4928], ["Ga", 0.0, 0.0, 0.4928], ["Ga", 0.1667, 0.3333, 0.4928], ["Ga", 0.3333, 0.6667, 0.4928], ["Ga", 0.3333, 0.1667, 0.4928], ["Ga", 0.5, 0.5, 0.4928], ["Ga", 0.6667, 0.8333, 0.4928], ["Ga", 0.5, 0.0, 0.4928], ["Ga", 0.6667, 0.3333, 0.4928], ["Ga", 0.8333, 0.6667, 0.4928], ["Ga", 0.8333, 0.1667, 0.4928], ["N", 0.1667, 0.6667, 0.479], ["N", 0.3333, 1.0, 0.479], ["N", 0.1667, 0.1667, 0.479], ["N", 0.3333, 0.5, 0.479], ["N", 0.5, 0.8333, 0.479], ["N", 0.5, 0.3333, 0.479], ["N", 0.6667, 0.6667, 0.479], ["N", 0.8333, 1.0, 0.479], ["N", 0.6667, 0.1667, 0.479], ["N", 0.8333, 0.5, 0.479], ["N", 0.0, 0.8333, 0.479], ["N", 1.0, 0.3333, 0.479], ["Ga", 0.1667, 0.6667, 0.4368], ["Ga", 0.3333, 1.0, 0.4368], ["Ga", 0.1667, 0.1667, 0.4368], ["Ga", 0.3333, 0.5, 0.4368], ["Ga", 0.5, 0.8333, 0.4368], ["Ga", 0.5, 0.3333, 0.4368], ["Ga", 0.6667, 0.6667, 0.4368], ["Ga", 0.8333, 1.0, 0.4368], ["Ga", 0.6667, 0.1667, 0.4368], ["Ga", 0.8333, 0.5, 0.4368], ["Ga", 0.0, 0.8333, 0.4368], ["Ga", 1.0, 0.3333, 0.4368], ["N", 0.0, 0.5, 0.423], ["N", 0.1667, 0.8333, 0.423], ["N", 0.0, 0.0, 0.423], ["N", 0.1667, 0.3333, 0.423], ["N", 0.3333, 0.6667, 0.423], ["N", 0.3333, 0.1667, 0.423], ["N", 0.5, 0.5, 0.423], ["N", 0.6667, 0.8333, 0.423], ["N", 0.5, 0.0, 0.423], ["N", 0.6667, 0.3333, 0.423], ["N", 0.8333, 0.6667, 0.423], ["N", 0.8333, 0.1667, 0.423], ["Ga", 0.0, 0.5, 0.3808], ["Ga", 0.1667, 0.8333, 0.3808], ["Ga", 0.0, 0.0, 0.3808], ["Ga", 0.1667, 0.3333, 0.3808], ["Ga", 0.3333, 0.6667, 0.3808], ["Ga", 0.3333, 0.1667, 0.3808], ["Ga", 0.5, 0.5, 0.3808], ["Ga", 0.6667, 0.8333, 0.3808], ["Ga", 0.5, 0.0, 0.3808], ["Ga", 0.6667, 0.3333, 0.3808], ["Ga", 0.8333, 0.6667, 0.3808], ["Ga", 0.8333, 0.1667, 0.3808], ["N", 0.1667, 0.6667, 0.367], ["N", 0.3333, 1.0, 0.367], ["N", 0.1667, 0.1667, 0.367], ["N", 0.3333, 0.5, 0.367], ["N", 0.5, 0.8333, 0.367], ["N", 0.5, 0.3333, 0.367], ["N", 0.6667, 0.6667, 0.367], ["N", 0.8333, 1.0, 0.367], ["N", 0.6667, 0.1667, 0.367], ["N", 0.8333, 0.5, 0.367], ["N", 0.0, 0.8333, 0.367], ["N", 1.0, 0.3333, 0.367], ["H", 0.3333, 1.0, 0.345], ["H", 0.1667, 0.1667, 0.345], ["H", 0.3333, 0.5, 0.345], ["H", 0.5, 0.8333, 0.345], ["H", 0.6667, 0.6667, 0.345], ["H", 0.6667, 0.1667, 0.345], ["H", 0.8333, 0.5, 0.345], ["H", 0.0, 0.8333, 0.345], ["H", 1.0, 0.3333, 0.345], ["Ga", 0.0019, 0.5064, 0.9985], ["Ga", 0.1638, 0.8351, 0.0017], ["Ga", 0.0036, 0.0035, 0.0001], ["Ga", 0.17, 0.3358, 0.0003], ["Ga", 0.3358, 0.6655, 0.0023], ["Ga", 0.3312, 0.1685, 0.9977], ["Ga", 0.5027, 0.5006, 0.9971], ["Ga", 0.6642, 0.8335, 0.9993], ["Ga", 0.4979, 0.0015, 0.9991], ["Ga", 0.6672, 0.3378, 0.9994], ["Ga", 0.836, 0.6708, 0.9995], ["Ga", 0.8332, 0.1701, 0.0068], ["N", 0.1706, 0.6696, 0.0143], ["N", 0.3335, 0.0031, 0.0129], ["N", 0.1681, 0.1692, 0.0142], ["N", 0.3378, 0.4993, 0.0145], ["N", 0.5003, 0.8367, 0.0145], ["N", 0.498, 0.3347, 0.0126], ["N", 0.667, 0.6694, 0.013], ["N", 0.8317, 0.0005, 0.0129], ["N", 0.6647, 0.1683, 0.0138], ["N", 0.8356, 0.5033, 0.014], ["N", 0.9994, 0.8368, 0.015], ["N", 0.001, 0.338, 0.0135], ["Ga", 0.1672, 0.6671, 0.0562], ["Ga", 0.3334, 0.001, 0.0554], ["Ga", 0.1677, 0.1671, 0.0557], ["Ga", 0.3349, 0.4995, 0.056], ["Ga", 0.5, 0.834, 0.0561], ["Ga", 0.4989, 0.334, 0.055], ["Ga", 0.6664, 0.6662, 0.0553], ["Ga", 0.833, 0.998, 0.0563], ["Ga", 0.6645, 0.1671, 0.0565], ["Ga", 0.8339, 0.5008, 0.0556], ["Ga", 0.9993, 0.8331, 0.0563], ["Ga", 0.0022, 0.3362, 0.0564], ["N", 0.0, 0.5, 0.0698], ["N", 0.1667, 0.8333, 0.0698], ["N", 0.0, 0.0, 0.0698], ["N", 0.1667, 0.3333, 0.0698], ["N", 0.3333, 0.6667, 0.0698], ["N", 0.3333, 0.1667, 0.0698], ["N", 0.5, 0.5, 0.0698], ["N", 0.6667, 0.8333, 0.0698], ["N", 0.5, 0.0, 0.0698], ["N", 0.6667, 0.3333, 0.0698], ["N", 0.8333, 0.6667, 0.0698], ["N", 0.8333, 0.1667, 0.0698], ["Ga", 0.0, 0.5, 0.112], ["Ga", 0.1667, 0.8333, 0.112], ["Ga", 0.0, 0.0, 0.112], ["Ga", 0.1667, 0.3333, 0.112], ["Ga", 0.3333, 0.6667, 0.112], ["Ga", 0.3333, 0.1667, 0.112], ["Ga", 0.5, 0.5, 0.112], ["Ga", 0.6667, 0.8333, 0.112], ["Ga", 0.5, 0.0, 0.112], ["Ga", 0.6667, 0.3333, 0.112], ["Ga", 0.8333, 0.6667, 0.112], ["Ga", 0.8333, 0.1667, 0.112], ["N", 0.1667, 0.6667, 0.1258], ["N", 0.3333, 1.0, 0.1258], ["N", 0.1667, 0.1667, 0.1258], ["N", 0.3333, 0.5, 0.1258], ["N", 0.5, 0.8333, 0.1258], ["N", 0.5, 0.3333, 0.1258], ["N", 0.6667, 0.6667, 0.1258], ["N", 0.8333, 1.0, 0.1258], ["N", 0.6667, 0.1667, 0.1258], ["N", 0.8333, 0.5, 0.1258], ["N", 0.0, 0.8333, 0.1258], ["N", 1.0, 0.3333, 0.1258], ["Ga", 0.1667, 0.6667, 0.1679], ["Ga", 0.3333, 1.0, 0.1679], ["Ga", 0.1667, 0.1667, 0.1679], ["Ga", 0.3333, 0.5, 0.1679], ["Ga", 0.5, 0.8333, 0.1679], ["Ga", 0.5, 0.3333, 0.1679], ["Ga", 0.6667, 0.6667, 0.1679], ["Ga", 0.8333, 1.0, 0.1679], ["Ga", 0.6667, 0.1667, 0.1679], ["Ga", 0.8333, 0.5, 0.1679], ["Ga", 0.0, 0.8333, 0.1679], ["Ga", 1.0, 0.3333, 0.1679], ["N", 0.0, 0.5, 0.1817], ["N", 0.1667, 0.8333, 0.1817], ["N", 0.0, 0.0, 0.1817], ["N", 0.1667, 0.3333, 0.1817], ["N", 0.3333, 0.6667, 0.1817], ["N", 0.3333, 0.1667, 0.1817], ["N", 0.5, 0.5, 0.1817], ["N", 0.6667, 0.8333, 0.1817], ["N", 0.5, 0.0, 0.1817], ["N", 0.6667, 0.3333, 0.1817], ["N", 0.8333, 0.6667, 0.1817], ["N", 0.8333, 0.1667, 0.1817], ["Ga", 0.0, 0.5, 0.2239], ["Ga", 0.1667, 0.8333, 0.2239], ["Ga", 0.0, 0.0, 0.2239], ["Ga", 0.1667, 0.3333, 0.2239], ["Ga", 0.3333, 0.6667, 0.2239], ["Ga", 0.3333, 0.1667, 0.2239], ["Ga", 0.5, 0.5, 0.2239], ["Ga", 0.6667, 0.8333, 0.2239], ["Ga", 0.5, 0.0, 0.2239], ["Ga", 0.6667, 0.3333, 0.2239], ["Ga", 0.8333, 0.6667, 0.2239], ["Ga", 0.8333, 0.1667, 0.2239], ["N", 0.1667, 0.6667, 0.2377], ["N", 0.3333, 1.0, 0.2377], ["N", 0.1667, 0.1667, 0.2377], ["N", 0.3333, 0.5, 0.2377], ["N", 0.5, 0.8333, 0.2377], ["N", 0.5, 0.3333, 0.2377], ["N", 0.6667, 0.6667, 0.2377], ["N", 0.8333, 1.0, 0.2377], ["N", 0.6667, 0.1667, 0.2377], ["N", 0.8333, 0.5, 0.2377], ["N", 0.0, 0.8333, 0.2377], ["N", 1.0, 0.3333, 0.2377], ["H", 0.3333, 1.0, 0.2597], ["H", 0.1667, 0.1667, 0.2597], ["H", 0.3333, 0.5, 0.2597], ["H", 0.5, 0.8333, 0.2597], ["H", 0.6667, 0.6667, 0.2597], ["H", 0.6667, 0.1667, 0.2597], ["H", 0.8333, 0.5, 0.2597], ["H", 0.0, 0.8333, 0.2597], ["H", 1.0, 0.3333, 0.2597], ["N", 0.6815, 0.5331, 0.9127], ["N", 0.5295, 0.9609, 0.6485], ["B", 0.6276, 0.5519, 0.6556], ["O", 0.8207, 0.802, 0.8653], ["B", 0.496, 0.6659, 0.9565], ["B", 0.8445, 0.2997, 0.775], ["Sc", 0.4293, 0.1093, 0.9301], ["N", 0.8621, 0.2518, 0.7471], ["N", 0.8129, 0.3079, 0.6885], ["N", 0.0606, 0.4035, 0.6728], ["Sc", 0.5612, 0.2806, 0.7881], ["Sc", 0.2055, 0.0544, 0.8782], ["N", 0.294, 0.9684, 0.7021], ["Sc", 0.1547, 0.1766, 0.9349], ["Sc", 0.6813, 0.2587, 0.7268], ["O", 0.1046, 0.3132, 0.9084], ["Sc", 0.3181, 0.956, 0.7528], ["Sc", 0.5435, 0.2849, 0.8605], ["N", 0.5146, 0.0508, 0.7318], ["Sc", 0.2104, 0.6373, 0.776], ["O", 0.077, 0.372, 0.848], ["Sc", 0.3553, 0.57, 0.7267], ["Sc", 0.2112, 0.0204, 0.6653], ["N", 0.6028, 0.8158, 0.9578], ["Sc", 0.5293, 0.7962, 0.7906], ["Sc", 0.9899, 0.4095, 0.7188], ["O", 0.3836, 0.7411, 0.7057], ["N", 0.9845, 0.7254, 0.6801], ["O", 0.8224, 0.328, 0.9158], ["B", 0.7637, 0.6394, 0.7978], ["B", 0.9084, 0.3012, 0.668], ["O", 0.0132, 0.0086, 0.9612], ["Sc", 0.4863, 0.5187, 0.826], ["O", 0.8319, 0.7916, 0.7131], ["O", 0.1656, 0.3361, 0.9614], ["Sc", 0.1773, 0.4952, 0.9355], ["O", 0.0796, 0.597, 0.8107], ["Sc", 0.9723, 0.3759, 0.884], ["B", 0.6077, 0.5428, 0.9337], ["O", 0.3125, 0.2358, 0.8993], ["Sc", 0.2328, 0.5862, 0.8435], ["N", 0.0074, 0.5673, 0.645], ["B", 0.7208, 0.2337, 0.8976], ["O", 0.5024, 0.5132, 0.6432], ["Sc", 0.8486, 0.8181, 0.6703], ["O", 0.2881, 0.9636, 0.905], ["O", 0.9493, 0.952, 0.7579], ["O", 0.5389, 0.9338, 0.8215], ["N", 0.5198, 0.212, 0.6947], ["O", 0.1977, 0.276, 0.6403], ["O", 0.5842, 0.2055, 0.8985], ["O", 0.6027, 0.4838, 0.8543], ["O", 0.3637, 0.5175, 0.858], ["O", 0.6878, 0.3643, 0.6423], ["O", 0.1652, 0.5088, 0.7444], ["Sc", 0.2545, 0.1316, 0.8074], ["Sc", 0.7473, 0.7761, 0.7508], ["B", 0.5553, 0.9086, 0.9546], ["O", 0.8357, 0.6216, 0.8206], ["Sc", 0.6221, 0.1826, 0.6615], ["O", 0.3738, 0.1368, 0.6423], ["Sc", 0.8714, 0.4318, 0.8218], ["O", 0.6684, 0.3477, 0.961], ["B", 0.0793, 0.0511, 0.768], ["O", 0.0567, 0.0076, 0.9074], ["O", 0.3194, 0.1591, 0.9579], ["O", 0.4323, 0.3335, 0.8088], ["N", 0.8374, 0.0114, 0.837], ["O", 0.6864, 0.8513, 0.6457], ["B", 0.1141, 0.5294, 0.6552], ["N", 0.0336, 0.542, 0.9584], ["O", 0.5375, 0.6887, 0.747], ["Sc", 0.0277, 0.7458, 0.7984], ["O", 0.5632, 0.3393, 0.7476], ["N", 0.1839, 0.8349, 0.6451], ["O", 0.0068, 0.9679, 0.6479], ["O", 0.6949, 0.9311, 0.764], ["B", 0.6282, 0.9203, 0.6609], ["Sc", 0.1835, 0.7521, 0.8939], ["Sc", 0.2327, 0.3377, 0.8753], ["N", 0.0839, 0.1523, 0.7882], ["Sc", 0.554, 0.8894, 0.727], ["O", 0.1528, 0.5532, 0.8905], ["N", 0.5131, 0.0006, 0.9572], ["O", 0.8752, 0.4765, 0.864], ["Sc", 0.8824, 0.1024, 0.7688], ["N", 0.8779, 0.5203, 0.7284], ["O", 0.1311, 0.8082, 0.9621], ["B", 0.8294, 0.5181, 0.7575], ["O", 0.6585, 0.6724, 0.8014], ["N", 0.7978, 0.4034, 0.7781], ["O", 0.1254, 0.7624, 0.7604], ["Sc", 0.8241, 0.5022, 0.6739], ["O", 0.17, 0.1758, 0.8472], ["N", 0.5264, 0.5527, 0.9552], ["Sc", 0.8196, 0.4929, 0.9386], ["N", 0.2634, 0.6124, 0.6479], ["Sc", 0.34, 0.8206, 0.6708], ["Sc", 0.2797, 0.434, 0.6646], ["Sc", 0.0179, 0.1937, 0.8251], ["O", 0.1574, 0.9148, 0.8189], ["O", 0.767, 0.1827, 0.8757], ["O", 0.7609, 0.6388, 0.6424], ["Sc", 0.9822, 0.7386, 0.7239], ["O", 0.388, 0.8174, 0.768], ["O", 0.4096, 0.0795, 0.7913], ["O", 0.2, 0.0513, 0.7623], ["O", 0.8428, 0.2045, 0.6459], ["Sc", 0.9886, 0.8444, 0.9354], ["N", 0.8202, 0.6415, 0.769], ["O", 0.355, 0.6163, 0.806], ["Sc", 0.7978, 0.608, 0.8732], ["O", 0.6548, 0.2643, 0.8288], ["N", 0.8638, 0.2374, 0.8018], ["O", 0.3602, 0.6289, 0.9631], ["Sc", 0.3604, 0.9457, 0.8276], ["O", 0.2727, 0.7783, 0.8546], ["O", 0.6619, 0.9433, 0.6896], ["N", 0.3389, 0.4118, 0.7044], ["O", 0.3745, 0.1059, 0.8496], ["O", 0.9843, 0.7069, 0.904], ["O", 0.8484, 0.6768, 0.9604], ["B", 0.1305, 0.6886, 0.9516], ["Sc", 0.7088, 0.1036, 0.8338], ["B", 0.4386, 0.0748, 0.708], ["O", 0.2353, 0.7128, 0.9331], ["B", 0.0602, 0.7154, 0.6559], ["O", 0.646, 0.5264, 0.6837], ["Sc", 0.494, 0.3732, 0.7099], ["B", 0.829, 0.9055, 0.8516]]}, "definitions": "The barrier for holes is the channel's valence edge less the insulator's, and that for electrons is the insulator's conduction edge less the channel's. By our own rule, the glass's valence edge passes over one filled level for every 20 anions, which in oxides usually puts it 0.2 to 0.7 eV under the highest, and with nitrogen can put it further. Its conduction edge passes over up to as many empty levels that are spread over fewer than ten atoms.", "run_times": ["r²SCAN and HSE06 on the channel's crystal (4 atoms): 11 s on 16 vCPUs (Intel Xeon).", "melt, quench and vibrations of the glass with PET-MAD, 6 runs (115 atoms): 2,608 to 4,365 s each on 4 vCPUs (AMD EPYC).", "r²SCAN relaxation of the glass in the DFT code, 6 runs (115 atoms): 144 to 782 s each on 16 vCPUs (AMD EPYC, Intel Xeon).", "levels of the glass in the DFT code, once with HSE06 and twice with dielectric-dependent PBE0, 6 runs (115 atoms): 249 to 501 s each on 16 vCPUs (AMD EPYC, Intel Xeon).", "melt and quench of the insulator on the channel with PET-MAD, 10 runs (298 atoms): 774 to 1,953 s each on 16 vCPUs (AMD EPYC, Intel Xeon).", "r²SCAN relaxation of the stack in the DFT code, 10 runs (388 atoms): 407 to 899 s each on 16 vCPUs (AMD EPYC, Intel Xeon)."]}